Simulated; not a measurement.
{"formula": "YIrPtSi2", "space_group": "P4/nmm", "property": "relaxed structure and formation energy", "method": {"name": "r²SCAN", "program": "dft", "known_error": "On alloys and other crystals with few anions or none in our tests, it missed measured formation enthalpies by 0.05 eV per atom and volumes by 1.5% on average. Its competing phases and elements may have used one too. Put on one zero, their energies agreed within 0.13 meV per atom in nine of ten, but about one magnetic run in fifty ended in another state."}, "notes": ["A learned potential took the relaxation's first steps, and DFT finished it. No distortion of lower symmetry was looked for, except any that an order of spins or orbitals brings, so the crystal may be unstable against one.", "The values with spin–orbit coupling rest on a further run, with no atom moved. All the others leave it out.", "The hull is built from a list of measured and predicted phases of these elements, in the same method. Most of those were relaxed by a learned potential and then loosely by DFT, which in a few left the potential's cell as it was.", "In our tests the cohesive energies of 22 transition metals missed by 0.4 eV per atom on average, and a compound carries its elements' errors in proportion.", "The states at the Fermi level are averaged over about 0.1 eV.", "A label such as Si1 counts that element's sites, in the structure's order.", "Our list of phases has no other structure of this formula, so none was compared."], "values": {"formation_energy_eV_per_atom": -1.198, "energy_above_hull_meV_per_atom": 0, "cohesive_energy_eV_per_atom": 6.45, "band_gap_eV": 0.0, "states_at_fermi_level_per_eV_per_atom": 0.28, "unenhanced_sommerfeld_coefficient_mJ_per_K2_per_mol_of_atoms": 0.65, "density_g_per_cm3": 10.54, "volume_Å3_per_atom": 16.77, "magnetic_order": "none", "formation_energy_with_spin_orbit_eV_per_atom": -1.189, "band_gap_with_spin_orbit_eV": 0.0, "states_at_fermi_level_with_spin_orbit_per_eV_per_atom": 0.28, "dimensions_of_bonding": 3, "is_polar": false, "nearest_neighbours_Å": {"Pt–Si": 2.41, "Ir–Si": 2.42, "Y–Pt": 3.14}, "neighbours": {"Y": "4 Pt at 3.14 Å, 8 Si (4 at 3.16 and 4 at 3.21 Å) and 4 Ir at 3.23 Å [1 more Si at 3.76 Å]", "Ir": "4 Si at 2.42 Å, 4 Ir at 2.91 Å and 4 Y at 3.23 Å", "Pt": "5 Si (1 at 2.41 and 4 at 2.42 Å) and 4 Y at 3.14 Å", "Si1": "4 Pt at 2.42 Å, 4 Si at 2.91 Å and 4 Y at 3.21 Å", "Si2": "1 Pt at 2.41 Å, 4 Ir at 2.42 Å and 4 Y at 3.16 Å [1 more Y at 3.76 Å]"}, "shortest_distances_of_other_pairs_Å": {"Pt–Pt": 3.88}, "lowest_mixture_of_other_formulas": [{"formula": "YIr2Si2", "space_group": "I4/mmm", "share_of_atoms": 0.5, "formation_energy_eV_per_atom": -1.175, "structure_is_from": "the Materials Project"}, {"formula": "YPt2Si2", "space_group": "P4/nmm", "share_of_atoms": 0.5, "formation_energy_eV_per_atom": -1.167, "structure_is_from": "the Materials Project"}], "energy_above_that_mixture_meV_per_atom": -27}, "structure": {"origin_choice": 2, "cell": {"a": 4.112, "c": 9.918}, "sites": [["Y", "2c", 0.25, 0.25, 0.2517], ["Ir", "2a", 0.75, 0.25, 0], ["Pt", "2c", 0.25, 0.25, 0.6294], ["Si", "2b", 0.75, 0.25, 0.5], ["Si", "2c", 0.25, 0.25, 0.8722]], "relaxed_in": "r²SCAN", "before_relaxation": {"source": "a calculated one from the Open Quantum Materials Database", "space_group": "P4/nmm", "origin_choice": 2, "cell": {"a": 4.134, "c": 9.966}, "sites": [["Y", "2c", 0.25, 0.25, 0.251], ["Ir", "2a", 0.75, 0.25, 0], ["Pt", "2c", 0.25, 0.25, 0.629], ["Si", "2b", 0.75, 0.25, 0.5], ["Si", "2c", 0.25, 0.25, 0.8712]]}}, "notes_on_the_results": {"notes": ["The formation energy is relative to hcp Y (ferromagnetic in r²SCAN, unlike the real metal; the moments lower it by about 40 meV per atom), fcc Ir, fcc Pt and diamond Si.", "The relaxed crystal is itself among the listed phases, one from OQMD.", "No lower state came from starting with parallel or opposed spins."]}, "run_times": {"relaxation_and_ground_state": ["The learned potential PET-MAD, first guess at the structure, which DFT may not use (10 atoms): 15 s on 4 vCPUs (AMD EPYC).", "r²SCAN single point, 10 runs: from 9 s (10 atoms, 196 k-points, light settings) to 34 s (20 atoms, 98 k-points, spin-polarised, light settings) on 4 vCPUs (AMD EPYC), summing to 2.9 min.", "r²SCAN single point, 2 runs (20 atoms, 108 k-points, spin-polarised, light settings): 18 to 27 s each on 16 vCPUs (AMD EPYC).", "r²SCAN relaxation (10 atoms, 256 k-points, 6 steps): 10 s on 16 vCPUs (AMD EPYC).", "r²SCAN single point with band energies (10 atoms, 256 k-points, bands at 148 k-points): 9 s on 16 vCPUs (AMD EPYC).", "r²SCAN single point with density of states (10 atoms, 147 k-points, 1,176-point k-mesh for the density of states): 16 s on 4 vCPUs (AMD EPYC).", "r²SCAN+SOC single point with density of states (10 atoms, 147 k-points, 1,176-point k-mesh for the density of states): 23 s on 16 vCPUs (AMD EPYC).", "Together these used 37 vCPU-minutes."]}}